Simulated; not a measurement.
{"formula": "In2Te3", "space_group": "R-3m", "property": "electric field gradients and quadrupole couplings", "method": {"name": "r²SCAN+rVV10", "program": "dft", "known_error": "In our tests on 74 crystals, 83 quadrupole couplings of various elements lay typically 10% from the measured ones, and within 25% four times in five, though small ones can be far off."}, "notes": ["The gradients are for atoms at rest. Vzz is the tensor's principal value of largest size. A coupling is the size of eQVzz/h, for the isotope's tabulated quadrupole moment Q (Stone, IAEA, INDC(NDS)-0833, 2021). A site's number counts its element's sites in the structure's order.", "Spin–orbit coupling is left out, which can move the gradients at and beside In and Te. In our tests it moved some heavy elements' by next to nothing, and Bi's in Bi₂Se₃ by over half.", "The remaining notes are on the crystal's structure and ground state.", "A real form can lie above another if it is made at high pressure or temperature. DFT can also misrank two forms, as r²SCAN puts rutile above anatase, and hcp Co above bcc."], "caution": "Some of these results are doubtful; see the notes after them.", "values": {"sites": {"In": {"Vzz_1e21_V_per_m2": 4.61, "asymmetry": 0.0, "Vzz_axis": "along c", "isotope": "115In", "quadrupole_coupling_size_MHz": 86.1, "highest_NQR_line_MHz": 14.4}, "Te1": {"Vzz_1e21_V_per_m2": -4.39, "asymmetry": 0.0}, "Te2": {"Vzz_1e21_V_per_m2": -0.6, "asymmetry": 0.0}}}, "structure": {"cell": {"a": 4.265, "c": 29.46}, "sites": [["In", "6c", 0, 0, 0.3998], ["Te", "3a", 0, 0, 0], ["Te", "6c", 0, 0, 0.2163]], "relaxed_in": "r²SCAN+rVV10", "starting_structure": "a calculated one from the Materials Project"}, "ground_state": {"method": "r²SCAN+rVV10", "program": "dft", "energy_above_hull_meV_per_atom": 43, "magnetic_order": "none"}, "notes_on_the_results": {"notes": ["By Löwdin's projections, In's p orbital along the axis of Vzz holds 0.58 electrons, and the two across it 0.59 each on average. These counts move charge from anions to cations, so they compare only between sites with like neighbours, and to about 0.03 electron. So small an imbalance says little about the gradient.", "At Te1 and Te2, a coarser mesh of k-points may change the gradient by up to a quarter, or by 0.04 × 10²¹ V/m² where it is small.", "The remaining notes are on the crystal's structure and ground state.", "Another structure of this formula, one from OQMD in space group Cc, lies 43 meV per atom below the crystal."]}, "run_times": {"this_property": ["r²SCAN+rVV10 single point with electric field gradients (5 atoms, 3,267 k-points): 5 s on 16 vCPUs (AMD EPYC).", "r²SCAN+rVV10 single point with electric field gradients (5 atoms, 1,350 k-points): 12 s on 4 vCPUs (AMD EPYC).", "r²SCAN+rVV10 single point (5 atoms, 722 k-points): 19 s on 4 vCPUs (AMD EPYC).", "Together these used 3.4 vCPU-minutes."]}}